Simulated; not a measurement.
{"formula": "RbK3As2O5", "space_group": "Cm", "property": "relaxed structure and formation energy", "method": {"name": "r²SCAN", "program": "dft", "known_error": "On oxides and halides in our tests, it missed measured formation enthalpies by 0.07 eV per atom and volumes by 1% on average. Its competing phases and elements may have used any of our builds. Put on one zero, their energies agreed within 0.13 meV per atom in nine of ten, but about one magnetic run in fifty ended in another state."}, "notes": ["A learned potential took the relaxation's first steps, and DFT finished it. No distortion of lower symmetry was looked for, except any that an order of spins or orbitals brings, so the crystal may be unstable against one.", "The hull is built from a list of measured and predicted phases of these elements, in the same method. Most of those were relaxed by a learned potential and then loosely by DFT, which in a few left the potential's cell as it was.", "A label such as K1 counts that element's sites, in the structure's order.", "The formation energy is relative to bcc Rb, bcc K, black As (not its usual form) and O₂ molecules.", "Our list of phases has no other structure of this formula, so none was compared.", "The gap in r²SCAN is typically 20 to 30% too narrow, by our tests."], "structure": {"cell": {"a": 9.362, "b": 6.345, "c": 7.441, "beta": 99.36}, "sites": [["Rb", "2a", 0, 0, 0], ["K", "2a", 0.0037, 0, 0.5081], ["K", "2a", 0.3313, 0, 0.3548], ["K", "2a", 0.6614, 0, 0.6481], ["As", "2a", 0.3669, 0, 0.8371], ["As", "2a", 0.6591, 0, 0.1976], ["O", "2a", 0.5588, 0, 0.9627], ["O", "4b", 0.0869, 0.2868, 0.2973], ["O", "4b", 0.3825, 0.2124, 0.6959]], "relaxed_in": "r²SCAN", "before_relaxation": {"source": "a calculated one from the Open Quantum Materials Database", "space_group": "Cm", "cell": {"a": 9.249, "b": 6.353, "c": 7.457, "beta": 98.08}, "sites": [["Rb", "2a", 0, 0, 0], ["K", "2a", 0.0035, 0, 0.5104], ["K", "2a", 0.3316, 0, 0.3557], ["K", "2a", 0.6584, 0, 0.6458], ["As", "2a", 0.3594, 0, 0.8393], ["As", "2a", 0.6616, 0, 0.1934], ["O", "2a", 0.5565, 0, 0.9608], ["O", "4b", 0.0892, 0.2831, 0.2978], ["O", "4b", 0.3761, 0.2155, 0.6962]]}}, "values": {"formation_energy_eV_per_atom": -1.714, "energy_above_hull_meV_per_atom": 27, "cohesive_energy_eV_per_atom": 3.83, "band_gap_eV": 3.75, "gap_is_direct": false, "least_direct_gap_eV": 3.82, "density_g_per_cm3": 3.29, "volume_Å3_per_atom": 19.83, "magnetic_order": "none", "dimensions_of_bonding": 3, "is_polar": true, "nearest_neighbours_Å": {"As–O": 1.73, "K–O": 2.6, "Rb–O": 2.88}, "neighbours": {"Rb": "6 O (2 at 2.88, 2 at 2.98 and 2 at 3.24 Å), 6 As at 3.55 to 3.82 Å and 4 K (1 at 3.67, 1 at 3.73 and 2 at 3.77 Å)", "K1": "4 O (2 at 2.60 and 2 at 2.66 Å), 6 K at 3.44 to 3.66 Å, 1 As at 3.65 Å and 2 Rb at 3.67 and 3.77 Å [1 more As at 3.85 Å]", "K2": "6 O (4 at 2.84 and 2 at 2.90 Å), 4 K (1 at 3.44, 1 at 3.48 and 2 at 3.66 Å), 5 As at 3.46 to 3.92 Å and 1 Rb at 3.73 Å [1 more O at 3.88 Å]", "K3": "7 O at 2.67 to 3.01 Å and 2 As at 3.29 and 3.35 Å [2 more As at 3.86 Å]", "As1": "3 O (2 at 1.73 and 1 at 1.89 Å), 6 K at 3.29 to 3.92 Å and 3 Rb (2 at 3.55 and 1 at 3.82 Å)", "As2": "3 O (2 at 1.73 and 1 at 1.84 Å), 5 K at 3.35 to 3.66 Å and 3 Rb (2 at 3.71 and 1 at 3.73 Å)", "O1": "2 As at 1.84 and 1.89 Å (140° apart), 1 K at 2.67 Å and 2 Rb at 3.24 Å", "O2 and O3": "1 As at 1.73 Å, 4 K at 2.60 to 3.01 Å and 1 Rb at 2.88 to 2.98 Å"}, "lowest_mixture_of_other_formulas": [{"formula": "K3AsO4", "space_group": "Pnma", "share_of_atoms": 0.727, "formation_energy_eV_per_atom": -1.88, "structure_is_by_analogy": true}, {"formula": "Rb3AsO4", "space_group": "Pnma", "share_of_atoms": 0.182, "formation_energy_eV_per_atom": -1.857, "structure_is_by_analogy": true}, {"formula": "Rb3As11", "space_group": "Pbcn", "share_of_atoms": 0.053, "formation_energy_eV_per_atom": -0.356, "structure_is_from": "the Materials Project"}, {"formula": "Rb3As7", "space_group": "Pbca", "share_of_atoms": 0.038, "formation_energy_eV_per_atom": -0.472, "structure_is_from": "the Materials Project"}], "energy_above_that_mixture_meV_per_atom": 27}, "notes_on_the_results": {"notes": ["Through its 3 O, each As shares a corner with 1 As (As–O–As 140°). That count leaves out Rb and K.", "The relaxed crystal is itself among the listed phases, one from OQMD.", "No moments survive from a start with parallel spins.", "The band gap is indirect, from the zone-boundary point k = (1, 0, 0) to Γ. The least direct gap lies at Γ. Here k is in the reciprocal axes of the conventional cell."]}, "run_times": {"relaxation_and_ground_state": ["The learned potential PET-MAD, first guess at the structure, which DFT may not use (11 atoms): 18 s on 4 vCPUs (AMD EPYC).", "r²SCAN single point, 2 runs (11 atoms): 21 s (48 k-points, spin-polarised) and 40 s (192 k-points) on 4 vCPUs (Intel Xeon).", "r²SCAN relaxation (11 atoms, 48 k-points, 6 steps): 21 s on 4 vCPUs (Intel Xeon).", "r²SCAN single point with band energies (11 atoms, 48 k-points, bands at 103 k-points): 8 s on 16 vCPUs (AMD EPYC).", "r²SCAN single point with band energies (11 atoms, 48 k-points, bands at 10 k-points): 20 s on 4 vCPUs (Intel Xeon).", "Together these used 10 vCPU-minutes."]}}